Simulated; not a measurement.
{"formula": "ZrTaC", "space_group": "C2/m", "property": "relaxed structure and formation energy", "method": {"name": "r²SCAN", "program": "dft", "known_error": "On alloys and other crystals with few anions or none in our tests, it missed measured formation enthalpies by 0.05 eV per atom and volumes by 1.5% on average. Its competing phases and elements may have used one too. Put on one zero, their energies agreed within 0.13 meV per atom in nine of ten, but about one magnetic run in fifty ended in another state."}, "notes": ["A learned potential took the relaxation's first steps, and DFT finished it. No distortion of lower symmetry was looked for, except any that an order of spins or orbitals brings, so the crystal may be unstable against one.", "The values with spin–orbit coupling rest on a further run, with no atom moved. All the others leave it out.", "The hull is built from a list of measured and predicted phases of these elements, in the same method. Most of those were relaxed by a learned potential and then loosely by DFT, which in a few left the potential's cell as it was.", "In our tests the cohesive energies of 22 transition metals missed by 0.4 eV per atom on average, and a compound carries its elements' errors in proportion.", "The states at the Fermi level are averaged over about 0.1 eV.", "The formation energy is relative to ω-Zr (lower in r²SCAN than its usual form), bcc Ta and graphite.", "Our list of phases has no other structure of this formula, so none was compared."], "caution": "Some of these results are doubtful; see the notes after them.", "values": {"formation_energy_eV_per_atom": -0.657, "energy_above_hull_meV_per_atom": 69, "cohesive_energy_eV_per_atom": 7.74, "band_gap_eV": 0.0, "states_at_fermi_level_per_eV_per_atom": 0.58, "unenhanced_sommerfeld_coefficient_mJ_per_K2_per_mol_of_atoms": 1.37, "density_g_per_cm3": 10.23, "volume_Å3_per_atom": 15.37, "magnetic_order": "none", "formation_energy_with_spin_orbit_eV_per_atom": -0.662, "band_gap_with_spin_orbit_eV": 0.0, "states_at_fermi_level_with_spin_orbit_per_eV_per_atom": 0.46, "dimensions_of_bonding": 3, "is_polar": false, "nearest_neighbours_Å": {"Ta–C": 2.16, "Zr–C": 2.31}, "neighbours": {"Zr": "3 C (1 at 2.31 and 2 at 2.34 Å), 5 Zr (1 at 3.08, 2 at 3.20 and 2 at 3.22 Å) and 7 Ta at 3.17 to 3.27 Å", "Ta": "3 C (2 at 2.16 and 1 at 2.19 Å), 5 Ta (2 at 3.06 and 3 at 3.20 Å) and 7 Zr at 3.17 to 3.27 Å", "C": "3 Ta (2 at 2.16 and 1 at 2.19 Å) and 3 Zr (1 at 2.31 and 2 at 2.34 Å) [CTa₃Zr₃ octahedron, angles 86 to 96°]"}, "lowest_mixture_of_other_formulas": [{"formula": "Zr3C2", "space_group": "Fddd", "share_of_atoms": 0.556, "formation_energy_eV_per_atom": -0.885, "structure_is_from": "OQMD"}, {"formula": "Ta2C", "space_group": "P-3m1", "share_of_atoms": 0.333, "formation_energy_eV_per_atom": -0.698, "structure_is_from": "the Materials Project"}, {"formula": "Ta", "space_group": "P-42_1m", "share_of_atoms": 0.111, "formation_energy_eV_per_atom": -0.01, "lies_below_the_elements_reference": true, "structure_is_from": "the Materials Project"}], "energy_above_that_mixture_meV_per_atom": 69}, "structure": {"cell": {"a": 11.836, "b": 3.202, "c": 5.602, "beta": 119.68}, "sites": [["Zr", "4i", 0.121, 0, 0.288], ["Ta", "4i", 0.3681, 0, 0.2097], ["C", "4i", 0.2473, 0, 0.7614]], "relaxed_in": "r²SCAN", "before_relaxation": {"source": "a calculated one from the Alexandria database", "space_group": "C2/m", "cell": {"a": 11.416, "b": 3.254, "c": 5.536, "beta": 114.57}, "sites": [["Zr", "4i", 0.1215, 0, 0.31], ["Ta", "4i", 0.3667, 0, 0.1831], ["C", "4i", 0.2473, 0, 0.7594]]}}, "notes_on_the_results": {"notes": ["In a separate calculation of its elastic constants at 0 K, a strain lowered the structure's energy, so it came out mechanically unstable. These values are for it undistorted.", "Through its 3 C, Zr shares edges with 2 Zr and 1 Ta, and corners with 2 Zr (Zr–C–Zr 86°) and 7 Ta. Through its 3 C, Ta shares edges with 1 Zr and 2 Ta, and corners with 7 Zr and 2 Ta (Ta–C–Ta 96°).", "No lower state came from starting with parallel or opposed spins."]}, "run_times": {"relaxation_and_ground_state": ["The learned potential PET-MAD, first guess at the structure, which DFT may not use (6 atoms): 10 s on 4 vCPUs (Intel Xeon).", "r²SCAN single point, 11 runs: from 5 s (6 atoms, 432 k-points, light settings) to 29 s (6 atoms, 384 k-points, spin-polarised, light settings) on 4 vCPUs, summing to 2.3 min.", "r²SCAN single point, 2 runs (12 atoms, spin-polarised, light settings): 8 s (216 k-points) and 22 s (192 k-points) on 16 vCPUs.", "r²SCAN relaxation (6 atoms, 432 k-points, 6 steps): 19 s on 4 vCPUs (Intel Xeon 6975P-C).", "r²SCAN single point with band energies (6 atoms, 480 k-points, bands at 614 k-points): 22 s on 4 vCPUs (Intel Xeon 6975P-C).", "r²SCAN single point with density of states (6 atoms, 225 k-points, 1,800-point k-mesh for the density of states): 11 s on 4 vCPUs (Intel Xeon).", "r²SCAN+SOC single point with density of states (6 atoms, 225 k-points, 1,800-point k-mesh for the density of states): 47 s on 16 vCPUs (Intel Xeon).", "Together these used 34 vCPU-minutes."]}}